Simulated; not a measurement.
{"formula": "Ba7Ga10", "space_group": "R-3m", "property": "magnetic moments under pressure", "method": {"name": "r²SCAN, from cells of slightly less and more volume with the shape and atoms relaxed, at 0 K", "program": "dft", "known_error": "In our tests of r²SCAN on three strongly magnetic metals, the net moment's fall with pressure was within 12% of the measured one in two of them, but three times too small in YFe₂, and in 29 crystals whose d ln m/d ln V was 1 or more, another meta-GGA found no magnetic order in half, and typically differed by a factor of two in the rest."}, "caution": "The crystal's structure or ground state is in some doubt; see the notes after the results.", "structure": {"cell": {"a": 5.985, "c": 47.748}, "sites": [["Ba", "3a", 0, 0, 0], ["Ba", "6c", 0, 0, 0.14], ["Ba", "6c", 0, 0, 0.3706], ["Ba", "6c", 0, 0, 0.4462], ["Ga", "6c", 0, 0, 0.2182], ["Ga", "6c", 0, 0, 0.2982], ["Ga", "18h", 0.1526, 0.8474, 0.9254]], "relaxed_in": "r²SCAN", "starting_structure": "a guess, made by putting other elements into another crystal's structure, and relaxing or resizing it with learned potentials"}, "values": {"log_moment_slope_with_log_volume": -0.41, "hydrostatic_bulk_modulus_GPa": 33.4}, "ground_state": {"method": "r²SCAN", "program": "dft", "energy_above_hull_meV_per_atom": 36, "magnetic_order": "ferromagnetic"}, "notes_on_the_results": {"notes": ["With 2% less and more volume (steps of 0.02 in ln V), and the shape and atoms relaxed, in the same magnetic order, the pressure changes by +0.70 and −0.63 GPa, which is a bulk modulus of 33.4 GPa. Each 1% of volume changes a by 0.32% and c by 0.37%.", "The integral of the spin density's size, which is 0.05 μB per atom, changes by +0.87% when squeezed and by −0.78% when stretched, so d ln m/d ln V is −0.41. The net moment changes by +0.009 and −0.008 μB per formula unit.", "The remaining notes are on the crystal's structure and ground state.", "DFT often gives a metal weak moments that the real one lacks, so this one's may not be real."]}, "run_times": {"this_property": ["r²SCAN relaxation in a fixed cell, 5 runs (17 atoms, 242 k-points, spin-polarised): from 52 s (2 steps) to 2.9 min (4 steps) on 16 vCPUs (Intel Xeon), summing to 7.8 min."]}}